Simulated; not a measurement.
{"formula": "SrTa2O6", "space_group": "Pnma", "property": "lattice thermal conductivity", "of": {"temperature_K": 600}, "method": {"name": "the phonons' Boltzmann equation with three-phonon, four-phonon and isotope scattering, and wave-like tunnelling between branches, on forces from r²SCAN", "program": "The DFT code, phono3py 4.13 and FourPhonon 1.3, with our own scripts for the force constants", "known_error": "In our test of r²SCAN near 300 K on 7 crystals with such strongly damped phonons, it was typically a factor of 1.4 from the measured value, and mostly too low."}, "notes": ["The conductivity is a mean over directions, for the perfect lattice as it is at 0 K, whether or not that survives to this temperature.", "The force constants were fitted to the forces in 40 randomly displaced supercells, with Born charges found by perturbation theory with r²SCAN.", "The strongest bonds set the cubic forces' share, which says little of a loosely held atom.", "The carriers' medians are weighted by the heat that each mode carries, and that of the free path needn't be the product of the other two. These medians follow whichever modes still carry the heat, so more scattering can raise them.", "The carriers' speed along a direction is only its part that way, and the figures that name no direction are of the mean.", "Branches are counted from the lowest at each wavevector.", "The phonons' mesh has 105 wavevectors, and a listed mode's share of the heat is that of all its equivalent wavevectors together. The modes nearest Γ also stand for the longer waves that the mesh misses, so their shares, and those of the lowest frequencies, depend on the mesh.", "Tunnelling between branches is in the conductivity, and is left out of the shares of the heat and of the medians. Tunnelling isn't calculated again for any figure in grains, with one isotope or without four-phonon scattering.", "The grains' walls are taken to scatter every phonon.", "Wavevectors q are in the reciprocal axes of the conventional cell.", "The values leave out spin–orbit coupling.", "The remaining notes are on the crystal's structure and ground state.", "In a wide-gap oxide of Ti, V, Nb, Ta, Mo or W, the gap in r²SCAN is typically 0 to 15% below the measured edge of absorption, by our tests."], "caution": "Some of these results are doubtful; see the notes after them.", "structure": {"cell": {"a": 11.044, "b": 7.638, "c": 5.625}, "sites": [["Sr", "4c", 0.0394, 0.25, 0.0378], ["Ta", "8d", 0.1426, 0.5043, 0.5354], ["O", "4c", 0.1461, 0.25, 0.4695], ["O", "4c", 0.3702, 0.25, 0.1384], ["O", "8d", 0.0242, 0.5337, 0.2819], ["O", "8d", 0.2134, 0.0489, 0.859]], "relaxed_in": "r²SCAN", "starting_structure": "a measured one from the Crystallography Open Database"}, "values": {"conductivity_W_per_m_K": 2.9, "conductivity_by_axis_W_per_m_K": {"a": 2.1, "b": 4.4, "c": 2.1}, "isotopically_pure_conductivity_W_per_m_K": 2.9, "conductivity_in_100_nm_grains_W_per_m_K": 2.6, "lattice_thermal_diffusivity_mm2_per_s": 0.98, "isochoric_heat_capacity_MJ_per_m3_K": 2.91, "heat_carriers": {"median_free_path_nm": 7.7, "median_speed_km_per_s": 2.6, "median_lifetime_ps": 3.1, "percent_of_heat_capacity_that_carries_half_the_heat": 1.7}, "heat_carriers_along_the_best_direction": {"median_speed_km_per_s": 2.3, "median_lifetime_ps": 2.3, "percent_of_heat_capacity_that_carries_half_the_heat": 1.5}, "heat_carriers_along_the_worst_direction": {"median_speed_km_per_s": 2.1, "median_lifetime_ps": 4.7, "percent_of_heat_capacity_that_carries_half_the_heat": 0.32}, "frequency_below_which_heat_is_carried_cm-1": {"50%": 73, "90%": 274}, "percent_of_heat_by_frequency_cm-1": {"0 to 50": 31, "50 to 100": 37, "100 to 150": 16, "150 to 200": 4, "200 to 250": 2, "250 to 300": 2, "300 to 350": 1, "350 to 400": 1, "400 to 450": 1, "450 to 500": 1, "over 500": 5}, "percent_of_heat_by_branch": {"1": 22, "2": 14, "3": 10, "4": 5, "5": 3, "6": 2, "7 to 108": 44}, "modes_that_carry_the_most_heat": [{"branch": 1, "at": "q = (0, 1/5, 0)", "equivalent_wavevectors": 2, "frequency_cm-1": 25, "speed_km_per_s": 2.6, "lifetime_ps": 35, "percent_of_heat": 3.4}, {"branch": 3, "at": "q = (0, 0, 1/7)", "equivalent_wavevectors": 2, "frequency_cm-1": 44, "speed_km_per_s": 5.0, "lifetime_ps": 9.4, "percent_of_heat": 3.0}, {"branch": 1, "at": "q = (1/3, 0, 0)", "equivalent_wavevectors": 2, "frequency_cm-1": 29, "speed_km_per_s": 2.6, "lifetime_ps": 25, "percent_of_heat": 3.0}, {"branch": 1, "at": "q = (1/3, 1/5, 1/7)", "equivalent_wavevectors": 8, "frequency_cm-1": 43, "speed_km_per_s": 2.6, "lifetime_ps": 7.7, "percent_of_heat": 2.5}, {"branch": 3, "at": "q = (0, 1/5, 0)", "equivalent_wavevectors": 2, "frequency_cm-1": 56, "speed_km_per_s": 6.1, "lifetime_ps": 4.3, "percent_of_heat": 2.3}, {"branch": 1, "at": "q = (0, 0, 1/7)", "equivalent_wavevectors": 2, "frequency_cm-1": 27, "speed_km_per_s": 3.0, "lifetime_ps": 18, "percent_of_heat": 2.1}, {"branch": 2, "at": "q = (0, 1/5, 0)", "equivalent_wavevectors": 2, "frequency_cm-1": 29, "speed_km_per_s": 3.3, "lifetime_ps": 14, "percent_of_heat": 2.1}, {"branch": 2, "at": "q = (0, 1/5, 1/7)", "equivalent_wavevectors": 4, "frequency_cm-1": 42, "speed_km_per_s": 3.1, "lifetime_ps": 8.3, "percent_of_heat": 2.0}], "heat_capacity_weighted_anharmonic_linewidth_percent_of_frequency": 4.7, "cubic_forces_at_classical_thermal_displacements_percent_of_harmonic": 20, "four_phonon_percent_of_heat_carrying_phonons_scattering": 10, "tunnelling_percent_of_conductivity": 27}, "ground_state": {"method": "r²SCAN", "program": "dft", "energy_above_hull_meV_per_atom": 0, "magnetic_order": "none"}, "notes_on_the_results": {"notes": ["The conductivity would be 8% higher without four-phonon scattering, and 1% lower in the relaxation-time approximation.", "Our own correction for the longest sound waves, which phono3py's mesh samples poorly, gives 10% of the conductivity.", "At 600 K its phonons are strongly damped. Heat then also shifts their frequencies, which is left out, and can change the value by a third or more.", "A separate calculation of its harmonic spectrum, by frozen waves, found no imaginary mode at its own wavevectors."]}, "run_times": {"this_property": ["Drawing of randomly displaced supercells: 2 s on 4 vCPUs (AMD EPYC).", "r²SCAN single point, 44 runs: from 10 s (108 atoms, 3 k-points) to 68 s (180 atoms, 6 k-points) on 16 vCPUs, summing to 19 min.", "r²SCAN DFPT permittivity and Born charges with their ground state (36 atoms, 24 k-points, 24-point k-mesh for the density and further k-points of its own for the field's response): 36 s on 16 vCPUs (AMD EPYC).", "phono3py and FourPhonon, phonon Boltzmann transport with three-phonon scattering and randomly sampled four-phonon processes, after a fit of force constants to given forces (36 atoms, 105 three-phonon q-points): 5.6 min on 16 vCPUs (AMD EPYC).", "Together these used 6.7 vCPU-hours."]}}